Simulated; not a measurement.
{"formula": "BaSrHfZrO6", "space_group": "P2_1", "property": "Bader charges", "method": {"name": "r²SCAN, with Bader's analysis of the density", "program": "our DFT code", "known_error": "In our tests on over 100 crystals, our DFT code's and VASP's mean charges of an element differed by 0.01 e in the median, and by about 0.3 e at most, in perchlorates, where our DFT code's match a calculation with all the electrons."}, "notes": ["A Bader charge is not an oxidation state: in a salt it's usually smaller, and in an alloy it also counts how the atoms share the space.", "Our own script averages the atoms' charges, and gives any maximum of the density on a bond between two like atoms of a non-metal or metalloid to those atoms.", "The values leave out spin–orbit coupling.", "The remaining notes are on the crystal's structure and ground state.", "The gap in r²SCAN is typically 20 to 30% too narrow, by our tests."], "values": {"mean_charges_e": {"Ba": 1.56, "Sr": 1.63, "Hf": 2.68, "Zr": 2.65, "O": -1.42}, "mean_basin_volumes_Å3": {"Ba": 22.1, "Sr": 16.8, "Hf": 9.8, "Zr": 9.9, "O": 14.0}}, "structure": {"cell": {"a": 5.881, "b": 5.869, "c": 8.274, "beta": 90.02}, "sites": [["Ba", "2a", 0.2453, 0, 0.0001], ["Sr", "2a", 0.2508, 0.9831, 0.4999], ["Hf", "2a", 0.2495, 0.4947, 0.2545], ["Zr", "2a", 0.2494, 0.4946, 0.7454], ["O", "2a", 0.0105, 0.7582, 0.7702], ["O", "2a", 0.0123, 0.7567, 0.2298], ["O", "2a", 0.186, 0.504, 0.4993], ["O", "2a", 0.293, 0.4949, 0.0012], ["O", "2a", 0.4876, 0.2353, 0.286], ["O", "2a", 0.4898, 0.2335, 0.714]], "relaxed_in": "r²SCAN", "starting_structure": "a calculated one from the Materials Project"}, "ground_state": {"method": "r²SCAN", "program": "our DFT code", "energy_above_hull_meV_per_atom": 12, "magnetic_order": "none"}, "notes_on_the_results": {"notes": ["The remaining notes are on the crystal's structure and ground state.", "An estimate puts this formula's other structure higher. It rests on a stored DFT result in our DFT code's r²SCAN+rVV10, shifted by a fit to the scale of our DFT code's r²SCAN. Only the shift depends on a structure that a learned potential relaxed."]}, "run_times": {"this_property": ["Our DFT code, r²SCAN single point with Bader charges (20 atoms, 150 k-points): 23 s on 16 vCPUs (AMD EPYC)."]}}